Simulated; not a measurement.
{"formula": "Cu2FeCl6", "space_group": "P-1", "property": "effective masses", "method": {"name": "r²SCAN+U+rVV10 without spin–orbit coupling or phonons, as the bare bands' conductivity masses, averaged over each edge's carriers at 300 K", "program": "The DFT code and BoltzTraP2 26.3.1"}, "notes": ["A carrier's mass is the harmonic mean over directions.", "The distance to the next band is the least at one k-point, among the states within 0.1 eV of the edge.", "The moments are held in their order, which a real crystal may have lost at 300 K. Another order, even of nearly the same energy, can halve or double a heavy mass.", "These masses can depend strongly on the U, and with the same U two codes differed by a quarter in one of our tests. Real carriers in such a crystal may hop as small polarons, which are left out.", "Coordinates of k are in the reciprocal axes of the conventional cell.", "The remaining notes are on the crystal's structure and ground state.", "r²SCAN binds monovalent Cu in halides too weakly against divalent Cu and the metal, by 0.3 to 0.5 eV for each Cu atom in our tests against measurement. So it makes the real CuCl, CuBr and CuI unstable, and halides with less Cu too stable.", "r²SCAN+U+rVV10 can choose the wrong magnetic order, or give one to a crystal that really has none."], "caution": "Some of these results are doubtful; see the notes after them.", "values": {"electron_mass_mₑ": 11, "electron_masses_by_direction_mₑ": {"at 11° from c": 5.3, "at 28° from [11−1]": 16, "at 9° from [1−10]": 33}, "electron_density_of_states_mass_mₑ": 8.0, "effective_density_of_conduction_states_at_300_K_per_cm3": 5.7e+20, "conduction_bottom_at": "zone-boundary point k = (0.5, 0, 0)", "distance_to_the_next_conduction_band_of_its_spin_eV": 0.67, "hole_mass_mₑ": 4.8, "hole_masses_by_direction_mₑ": {"at 3° from a": 1.8, "at 18° from the normal to the ac plane": 30, "at 19° from the normal to the ab plane": 50}, "hole_density_of_states_mass_mₑ": 7.9, "effective_density_of_valence_states_at_300_K_per_cm3": 5.6e+20, "valence_top_at": "zone-boundary point k = (0.5, 0.5, 0)", "distance_to_the_next_valence_band_of_its_spin_eV": 0.08}, "structure": {"cell": {"a": 5.877, "b": 8.986, "c": 9.06, "alpha": 84.2, "beta": 71.65, "gamma": 72.87}, "sites": [["Cu", "2i", 0.0744, 0.2827, 0.3227], ["Cu", "2i", 0.2414, 0.8127, 0.791], ["Fe", "2i", 0.0078, 0.7344, 0.2419], ["Cl", "2i", 0.1369, 0.4653, 0.7629], ["Cl", "2i", 0.1654, 0.1227, 0.1321], ["Cl", "2i", 0.1767, 0.7382, 0.4307], ["Cl", "2i", 0.323, 0.0585, 0.7256], ["Cl", "2i", 0.3299, 0.7224, 0.0291], ["Cl", "2i", 0.4055, 0.328, 0.3633]], "relaxed_in": "r²SCAN+U+rVV10 (U = 2.5 eV on Fe)", "starting_structure": "a calculated one from the Alexandria database"}, "ground_state": {"method": "r²SCAN+U+rVV10", "program": "dft", "energy_above_hull_meV_per_atom": 87, "magnetic_order": "antiferromagnetic"}, "notes_on_the_results": {"notes": ["HSE06 puts the valence top at zone-boundary point k = (0.5, 0, 0), so the holes' masses may differ from these.", "The gap of these bands, 0.56 eV, is well under HSE06's, 1.32, but HSE06 can overstate the gaps of such compounds, so either may be the nearer.", "The real crystal may be a metal, without these band edges.", "The remaining notes are on the crystal's structure and ground state.", "The crystal's relaxation moved far from the starting structure.", "The crystal's relaxation began in space group C2/c with 18 atoms in the primitive cell, and didn't keep that symmetry.", "The crystal has moments on Cu, which has no U, and in our tests on such compounds the gap in r²SCAN+U+rVV10 was typically a third of HSE06's."], "on_the_method": {"known_error": "We have no test on magnets or on bands as narrow as its electrons' and holes', whose masses depend strongly on the functional and the U, and whose real carriers often hop as small polarons."}}, "run_times": {"this_property": ["r²SCAN+U+rVV10 single point with band energies, 6 runs (18 atoms, 108 k-points, spin-polarised): from 53 s (bands at 1 k-point) to 3.5 min (bands at 117 k-points) on 16 vCPUs, summing to 9.8 min.", "BoltzTraP2, band interpolation and Boltzmann transport (18 atoms, 14 bands, 409 irreducible k-points): 8 s on 4 vCPUs (Intel Xeon).", "Together these used 2.6 vCPU-hours."]}}